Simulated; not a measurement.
{"formula": "Cu3Ag3Zn2", "space_group": "Pm", "property": "plasma frequency and Fermi velocity", "method": {"name": "r²SCAN", "program": "The DFT code and BoltzTraP2 26.3.1", "known_error": "In our tests on 28 metals, its plasma frequencies missed the measured ones by 13% in the median and were mostly too high, most of all in the magnets Fe and FeSn, at 1.7 and 2.6 times the measured."}, "notes": ["BoltzTraP2 interpolated the bands from 10426 irreducible k-points. The sums over the Fermi surface are at 300 K, without spin–orbit coupling. The plasma frequency is Drude's, unscreened. All electrons are taken to have one mean free path λ, which isn't calculated. Correlations that make electrons heavier are left out."], "structure": {"cell": {"a": 5.402, "b": 4.418, "c": 5.424, "beta": 118.5}, "sites": [["Cu", "1a", 0, 0, 0], ["Cu", "1a", -0.0015, 0, 0.4918], ["Cu", "1b", 0.3048, 0.5, 0.6476], ["Ag", "1a", 0.5029, 0, 0.9799], ["Ag", "1b", 0.3234, 0.5, 0.1615], ["Ag", "1b", 0.8186, 0.5, 0.6699], ["Zn", "1a", 0.4826, 0, 0.4873], ["Zn", "1b", 0.8409, 0.5, 0.1804]], "relaxed_in": "r²SCAN", "starting_structure": "a calculated one from the Open Quantum Materials Database"}, "values": {"plasma_frequency_eV": 7.7, "rms_fermi_velocity_1e5_m_per_s": 11.1, "resistivity_times_mean_free_path_1e-16_ohm_m2": 9.82, "lowest_plasma_frequency_eV": 7.08, "highest_plasma_frequency_eV": 8.76, "resistivity_times_mean_free_path_along_best_axis_1e-16_ohm_m2": 7.93, "resistivity_times_mean_free_path_along_worst_axis_1e-16_ohm_m2": 11.2}, "ground_state": {"method": "r²SCAN", "program": "dft", "energy_above_hull_meV_per_atom": 92, "magnetic_order": "none"}, "notes_on_the_results": {"notes": ["The plasma frequency is 8.76 eV along b, 7.15 at 17° from the normal to the ab plane and 7.08 at 17° from a, with a root mean square of 7.70. On their own k-mesh, these sums have 0.26 states per eV and atom at the Fermi level.", "The resistivity times λ is 7.93 × 10⁻¹⁶ Ω m² along b, 11.1 at 13° from the normal to the bc plane and 11.2 at 13° from c, with a harmonic mean of 9.82."]}, "run_times": {"this_property": ["r²SCAN single point with band energies, 21 runs (8 atoms, 360 k-points): from 15 s (bands at 198 k-points) to 75 s (bands at 1,159 k-points) on 16 vCPUs, summing to 14 min.", "BoltzTraP2, band interpolation and Boltzmann transport, 3 runs (8 atoms): from 17 s (6 bands, 518 irreducible k-points) to 20 s (6 bands, 198 irreducible k-points) on 4 vCPUs (Intel Xeon), summing to 54 s.", "BoltzTraP2, band interpolation and Boltzmann transport, 2 runs (8 atoms, 6 bands): 52 s (3,688 irreducible k-points) and 4.9 min (10,426 irreducible k-points) on 32 vCPUs (AMD EPYC).", "Together these used 6.8 vCPU-hours."]}}